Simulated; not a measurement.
{"formula": "BaLaAl2Ge2", "space_group": "P-3m1", "property": "Bader charges", "method": {"name": "r²SCAN, with Bader's analysis of the density", "program": "our DFT code", "known_error": "In our tests on over 100 crystals, our DFT code's and VASP's mean charges of an element differed by 0.01 e in the median, and by about 0.3 e at most, in perchlorates, where our DFT code's match a calculation with all the electrons."}, "notes": ["A Bader charge is not an oxidation state: in a salt it's usually smaller, and in an alloy it also counts how the atoms share the space.", "Our own script averages the atoms' charges, and gives any maximum of the density on a bond between two like atoms of a non-metal or metalloid to those atoms.", "Electrons between the atoms, as in an electride, count as an atom's unless the density has a maximum there."], "values": {"mean_charges_e": {"Ba": 1.12, "La": 1.35, "Al": 1.03, "Ge": -2.27}, "mean_basin_volumes_Å3": {"Ba": 29.4, "La": 24.9, "Al": 15.2, "Ge": 35.5}}, "structure": {"cell": {"a": 4.291, "c": 9.756}, "sites": [["Ba", "1a", 0, 0, 0], ["La", "1b", 0, 0, 0.5], ["Al", "2d", "1/3", "2/3", 0.2708], ["Ge", "2d", "1/3", "2/3", 0.7378]], "relaxed_in": "r²SCAN", "starting_structure": "a calculated one from the Alexandria database"}, "ground_state": {"method": "r²SCAN", "program": "our DFT code", "energy_above_hull_meV_per_atom": 24, "magnetic_order": "none"}, "run_times": {"this_property": ["Our DFT code, r²SCAN single point with Bader charges (6 atoms, 576 k-points): 15 s on 4 vCPUs (AMD EPYC)."]}}